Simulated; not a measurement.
{"formula": "HfZr2Ni2Pt2As4", "space_group": "Pm", "property": "relaxed structure and formation energy", "method": {"name": "r²SCAN", "program": "our DFT code", "known_error": "On compounds other than oxides and halides in our tests, it missed measured formation enthalpies by 0.06 eV per atom and volumes by 1.6% on average. Its competing phases and elements may have used any of our builds. Put on one zero, their energies agreed within 0.13 meV per atom in nine of ten, but about one magnetic run in fifty ended in another state."}, "notes": ["A learned potential took the relaxation's first steps, and DFT finished it. No distortion of lower symmetry was looked for, except any that an order of spins or orbitals brings, so the crystal may be unstable against one.", "The values with spin–orbit coupling rest on a further run, with no atom moved. All the others leave it out. In our tests on six compounds, our DFT code and VASP differed by 0.01 eV per atom on average in the coupling's effect on the formation energy.", "The hull is built from a list of measured and predicted phases of these elements, in the same method. Most of those were relaxed by a learned potential and then loosely by DFT, which in a few left the potential's cell as it was.", "In our tests the cohesive energies of 22 transition metals missed by 0.4 eV per atom on average, and a compound carries its elements' errors in proportion.", "A label such as Zr1 counts that element's sites, in the structure's order.", "Our list of phases has no other structure of this formula, so none was compared."], "caution": "Some of these results are doubtful; see the notes after them.", "structure": {"cell": {"a": 6.555, "b": 3.877, "c": 7.427, "beta": 90.03}, "sites": [["Hf", "1a", 0, 0, 0], ["Zr", "1b", 0.0676, 0.5, 0.6265], ["Zr", "1b", 0.5521, 0.5, 0.4977], ["Ni", "1a", 0.9178, 0, 0.3626], ["Ni", "1b", 0.1565, 0.5, 0.2568], ["Pt", "1a", 0.3551, 0, 0.7522], ["Pt", "1b", 0.6995, 0.5, 0.8898], ["As", "1a", 0.2797, 0, 0.4005], ["As", "1a", 0.7782, 0, 0.6644], ["As", "1b", 0.3059, 0.5, 0.9671], ["As", "1b", 0.787, 0.5, 0.2112]], "relaxed_in": "r²SCAN", "before_relaxation": {"source": "a calculated one from the Open Quantum Materials Database", "space_group": "Pm", "cell": {"a": 6.571, "b": 3.898, "c": 7.497, "beta": 90.41}, "sites": [["Hf", "1a", 0, 0, 0], ["Zr", "1b", 0.0701, 0.5, 0.6288], ["Zr", "1b", 0.5549, 0.5, 0.4964], ["Ni", "1a", 0.9127, 0, 0.364], ["Ni", "1b", 0.1547, 0.5, 0.2564], ["Pt", "1a", 0.366, 0, 0.7555], ["Pt", "1b", 0.6949, 0.5, 0.8875], ["As", "1a", 0.279, 0, 0.4033], ["As", "1a", 0.7809, 0, 0.6673], ["As", "1b", 0.3023, 0.5, 0.9675], ["As", "1b", 0.7828, 0.5, 0.2087]]}}, "values": {"formation_energy_eV_per_atom": -0.877, "energy_above_hull_meV_per_atom": 90, "cohesive_energy_eV_per_atom": 5.41, "band_gap_eV": 0.0, "states_at_fermi_level_per_eV_per_atom": 0.26, "unenhanced_sommerfeld_coefficient_mJ_per_K2_per_mol_of_atoms": 0.62, "density_g_per_cm3": 10.28, "volume_Å3_per_atom": 17.16, "magnetic_order": "none", "formation_energy_with_spin_orbit_eV_per_atom": -0.866, "band_gap_with_spin_orbit_eV": 0.0, "states_at_fermi_level_with_spin_orbit_per_eV_per_atom": 0.27, "dimensions_of_bonding": 3, "is_polar": true, "nearest_neighbours_Å": {"Ni–As": 2.36, "Pt–As": 2.46, "Zr–As": 2.63, "Hf–Ni": 2.75}, "neighbours": {"Hf": "3 Ni (1 at 2.75 and 2 at 2.91 Å), 5 As (2 at 2.80, 2 at 2.86 and 1 at 2.89 Å), 3 Pt (2 at 2.88 and 1 at 2.97 Å) and 2 Zr at 3.41 Å [1 more As at 3.49 Å]", "Zr1": "5 As (2 at 2.73, 2 at 2.92 and 1 at 2.97 Å), 3 Ni (1 at 2.81 and 2 at 2.93 Å), 3 Pt (2 at 2.86 and 1 at 3.11 Å), 2 Zr at 3.32 and 3.51 Å and 2 Hf at 3.41 Å [1 more As at 3.59 Å]", "Zr2": "5 As (1 at 2.63, 2 at 2.73 and 2 at 2.74 Å), 3 Pt (2 at 3.00 and 1 at 3.07 Å), 3 Ni (1 at 3.15 and 2 at 3.24 Å) and 2 Zr at 3.32 and 3.51 Å", "Ni1": "4 As (1 at 2.39, 2 at 2.40 and 1 at 2.42 Å), 2 Ni at 2.61 Å, 1 Hf at 2.75 Å and 4 Zr (2 at 2.93 and 2 at 3.24 Å) [NiAs₄ tetrahedron, angles 105 to 114°]", "Ni2": "4 As (3 at 2.36 and 1 at 2.45 Å), 2 Ni at 2.61 Å, 2 Zr at 2.81 and 3.15 Å and 2 Hf at 2.91 Å [NiAs₄ tetrahedron, angles 106 to 114°]", "Pt1": "4 As (2 at 2.53, 1 at 2.66 and 1 at 2.85 Å), 4 Zr (2 at 2.86 and 2 at 3.00 Å), 1 Hf at 2.97 Å and 2 Pt at 3.15 Å", "Pt2": "4 As (1 at 2.46, 2 at 2.61 and 1 at 2.64 Å), 2 Hf at 2.88 Å, 2 Zr at 3.07 and 3.11 Å and 2 Pt at 3.15 Å", "As1": "3 Ni (2 at 2.36 and 1 at 2.39 Å), 1 Pt at 2.66 Å and 4 Zr (2 at 2.73 and 2 at 2.92 Å)", "As2": "1 Ni at 2.42 Å, 3 Pt (2 at 2.61 and 1 at 2.85 Å), 4 Zr (2 at 2.73 and 2 at 2.74 Å) and 1 Hf at 2.89 Å", "As3": "1 Ni at 2.36 Å, 3 Pt (2 at 2.53 and 1 at 2.64 Å), 2 Hf at 2.80 Å and 1 Zr at 2.97 Å", "As4": "3 Ni (2 at 2.40 and 1 at 2.45 Å), 1 Pt at 2.46 Å, 1 Zr at 2.63 Å and 2 Hf at 2.86 Å"}, "shortest_distances_of_other_pairs_Å": {"Hf–Hf": 3.88}, "lowest_mixture_of_other_formulas": [{"formula": "Zr2NiAs2", "space_group": "P6_3/mmc", "share_of_atoms": 0.344, "formation_energy_eV_per_atom": -1.142, "structure_is_from": "the Materials Project"}, {"formula": "HfPt3", "space_group": "P6_3/mmc", "share_of_atoms": 0.177, "formation_energy_eV_per_atom": -1.15, "structure_is_from": "the Materials Project"}, {"formula": "Zr2Ni3As3", "space_group": "Pnma", "share_of_atoms": 0.177, "formation_energy_eV_per_atom": -0.861, "structure_is_from": "OQMD"}, {"formula": "Hf3Ni3As4", "space_group": "I-43d", "share_of_atoms": 0.155, "formation_energy_eV_per_atom": -0.851, "structure_is_from": "Alexandria"}, {"formula": "PtAs2", "space_group": "Pa-3", "share_of_atoms": 0.146, "formation_energy_eV_per_atom": -0.592, "structure_is_from": "the Materials Project"}], "energy_above_that_mixture_meV_per_atom": 90}, "notes_on_the_results": {"notes": ["The states at the Fermi level are averaged over about 0.1 eV. Its bands overlap so little that this average may be what gives it most of them, so they and the Sommerfeld coefficient are only rough.", "Through its 5 As, Hf shares edges with 2 Hf, 2 Zr, 3 Ni and 3 Pt, and corners with 4 Zr, 3 Ni and 5 Pt. Through its 5 As, Zr1 shares edges with 2 Hf, 4 Zr, 3 Ni and 3 Pt, and corners with 4 Zr (Zr–As–Zr 129 to 146°), 3 Ni and 5 Pt. Through its 5 As, Zr2 shares edges with 4 Zr, 3 Ni and 3 Pt, and corners with 4 Hf, 4 Zr (Zr–As–Zr 129 to 146°), 5 Ni and 3 Pt. Through its 4 As, Ni1 shares edges with 1 Hf, 4 Zr and 2 Ni, and corners with 3 Hf, 2 Zr, 2 Ni (Ni–As–Ni 108°) and 6 Pt. Through its 4 As, Ni2 shares edges with 2 Hf, 2 Zr and 2 Ni, and corners with 6 Zr, 2 Ni (Ni–As–Ni 111°) and 6 Pt. Through its 4 As, Pt1 shares edges with 1 Hf, 4 Zr and 2 Pt, and corners with 3 Hf, 2 Zr, 6 Ni and 2 Pt (Pt–As–Pt 100°). Through its 4 As, Pt2 shares edges with 2 Hf, 2 Zr and 2 Pt, and corners with 2 Hf, 6 Zr, 6 Ni and 2 Pt (Pt–As–Pt 96°).", "The formation energy is relative to hcp Hf, ω-Zr (lower in r²SCAN than its usual form), ferromagnetic fcc Ni, fcc Pt and black As (not its usual form).", "No lower state came from starting with parallel or opposed spins.", "It has no gap, as the valence and conduction bands overlap, by at least 0.19 eV.", "With spin–orbit coupling it has no gap, as the valence and conduction bands overlap by at least 0.21 eV. Without it there is none, as they overlap by at least 0.19 eV. The two overlaps come from different k-points, so a change in them needn't all be the coupling's."]}, "run_times": {"relaxation_and_ground_state": ["The learned potential PET-OMat, first guess at the structure, which DFT may not use (11 atoms): 13 s on 4 vCPUs (AMD EPYC).", "Our DFT code, r²SCAN single point, 5 runs (11 atoms): from 20 s (168 k-points, light settings) to 29 s (54 k-points, spin-polarised) on 4 vCPUs (AMD EPYC), summing to 2.0 min.", "Our DFT code, r²SCAN single point, 9 runs: from 16 s (11 atoms, 168 k-points, spin-polarised, light settings) to 63 s (22 atoms, 96 k-points, spin-polarised, light settings) on 16 vCPUs (AMD EPYC), summing to 4.7 min.", "Our DFT code, r²SCAN relaxation (11 atoms, 210 k-points, 8 steps): 29 s on 16 vCPUs (AMD EPYC).", "Our DFT code, r²SCAN single point with band energies, 3 runs (11 atoms, 240 k-points): from 17 s (bands at 50 k-points) to 68 s (bands at 1,080 k-points) on 16 vCPUs (AMD EPYC), summing to 1.9 min.", "Our DFT code, r²SCAN single point with band energies (11 atoms, 240 k-points, bands at 10 k-points): 34 s on 4 vCPUs (AMD EPYC).", "Our DFT code, r²SCAN single point with density of states (11 atoms, 96 k-points, 768-point k-mesh for the density of states): 21 s on 16 vCPUs (AMD EPYC).", "Our DFT code, r²SCAN+SOC single point with density of states (11 atoms, 96 k-points, 768-point k-mesh for the density of states): 91 s on 16 vCPUs (AMD EPYC).", "Our DFT code, r²SCAN+SOC single point with band energies (11 atoms, 96 k-points, bands at 15 k-points): 29 s on 16 vCPUs (AMD EPYC).", "Together these used 2.7 vCPU-hours."]}}